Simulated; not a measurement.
{"formula": "CuAuS4", "space_group": "P2_1/m", "property": "orbital make-up of the electronic states", "method": {"name": "r²SCAN, with Löwdin's projections of the states", "program": "our DFT code", "known_error": "In our tests on 61 crystals, our DFT code and VASP agreed within 0.05 eV on a centre and 1 point on a share nine times in ten, but another choice of orbitals often changes a share by 10 to 60% of itself, and typically moves a centre by 0.1 eV, or by 0.3 for an early metal's d and 0.7 for a metal's p."}, "notes": ["Our DFT code projects the states on free atoms' orbitals, made orthogonal by Löwdin's method, and our own script averages over energy, so counts and shares are approximate.", "A shell's centre is the mean energy of the middle 80% of its filled states, over all its element's atoms, and its marks are the means around their 10% and 90% points. Its count includes its share of the bonds, so a formally empty shell has one too.", "Energies are from the valence-band top, and states are counted down to −12 eV, or −17 for S 3p. A shell may have gaps between its marks, so its centre is a mean and needn't be a level. Weight in a distant band can pull a mark far out, and the centre too.", "The shares of the highest filled and the lowest empty state are means over any states that are degenerate with them. Those within 0.3 eV can differ, since a flatter band nearby can outweigh that state.", "The rest of the states lies in shells that aren't named, such as most elements' outer s, or in no orbital, as between the atoms. Most metals' empty p shells aren't projected on, so their neighbours' counts and shares take in part of that weight.", "These states are calculated without spin–orbit coupling, which would split Au 5d.", "The remaining notes are on the crystal's structure and ground state.", "r²SCAN puts Cu's and Ag's filled d levels too high, so such a compound's gap is typically 0.6 to 1.1 eV too narrow, and can close."], "structure": {"cell": {"a": 4.468, "b": 6.904, "c": 7.633, "beta": 94.31}, "sites": [["Cu", "2e", 0.4537, 0.25, 0.3418], ["Au", "2a", 0, 0, 0], ["S", "2e", 0.5873, 0.25, 0.6403], ["S", "2e", 0.6706, 0.25, 0.0782], ["S", "4f", 0.1287, 0.512, 0.3081]], "relaxed_in": "r²SCAN", "starting_structure": "a calculated one from the Open Quantum Materials Database"}, "values": {"filled_shells": {"Cu 3d": {"electrons_per_atom": 9.7, "centre_eV": -2.01, "lower_mark_eV": -3.7, "upper_mark_eV": -0.7}, "Au 5d": {"electrons_per_atom": 9.2, "centre_eV": -4.81, "lower_mark_eV": -6.8, "upper_mark_eV": -2.8}, "S 3p": {"electrons_per_atom": 4.4, "centre_eV": -4.0, "lower_mark_eV": -7.7, "upper_mark_eV": -0.8}}, "shares_within_0.3_eV_of_the_valence_band_top_percent": {"S 3p": 66, "Cu 3d": 27, "Au 5d": 2, "the rest": 5}, "shares_within_0.3_eV_of_the_conduction_band_bottom_percent": {"S 3p": 60, "Au 5d": 21, "Cu 3d": 7, "the rest": 11}, "shares_of_the_highest_filled_state_percent": {"S 3p": 68, "Cu 3d": 26, "Au 5d": 1, "the rest": 5}, "shares_of_the_lowest_empty_state_percent": {"S 3p": 56, "Au 5d": 21, "Cu 3d": 10, "the rest": 12}}, "ground_state": {"method": "r²SCAN", "program": "our DFT code", "energy_above_hull_meV_per_atom": 37, "magnetic_order": "none"}, "run_times": {"this_property": ["Our DFT code, r²SCAN single point with density of states (12 atoms, 140 k-points, 832-point k-mesh for the density of states): 23 s on 16 vCPUs (AMD EPYC)."]}}